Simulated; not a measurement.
{"formula": "C18H15N3O4", "space_group": "P-1", "property": "electric field gradients and quadrupole couplings", "method": {"name": "r²SCAN+rVV10", "program": "dft", "known_error": "In our tests on 74 crystals, 83 quadrupole couplings of various elements lay typically 10% from the measured ones, and within 25% four times in five, though small ones can be far off."}, "notes": ["The gradients are for atoms at rest. Vzz is the tensor's principal value of largest size. A coupling is the size of eQVzz/h, for the isotope's tabulated quadrupole moment Q (Stone, IAEA, INDC(NDS)-0833, 2021). A site's number counts its element's sites in the structure's order.", "Our tests had no ²H, and no ¹⁴N in a molecule. Where water or a CH₃, NH₃ or NH₄ group turns, a measured coupling is an average, and can be far smaller.", "The remaining notes are on the crystal's structure and ground state.", "In a crystal of molecules, the gap in r²SCAN+rVV10 was typically 35 to 45% narrower than by G₀W₀ in our tests."], "caution": "Some of these results are doubtful; see the notes after them.", "values": {"sites": {"C1": {"Vzz_1e21_V_per_m2": 3.26, "asymmetry": 0.97}, "C2": {"Vzz_1e21_V_per_m2": 2.2, "asymmetry": 0.56}, "C3": {"Vzz_1e21_V_per_m2": 3.42, "asymmetry": 0.13}, "C4": {"Vzz_1e21_V_per_m2": 5.14, "asymmetry": 0.06}, "C5": {"Vzz_1e21_V_per_m2": 5.09, "asymmetry": 0.01}, "C6": {"Vzz_1e21_V_per_m2": 2.96, "asymmetry": 0.15}, "C7": {"Vzz_1e21_V_per_m2": 2.91, "asymmetry": 0.17}, "C8": {"Vzz_1e21_V_per_m2": 2.21, "asymmetry": 0.61}, "C9": {"Vzz_1e21_V_per_m2": -3.23, "asymmetry": 0.98}, "C10": {"Vzz_1e21_V_per_m2": 3.05, "asymmetry": 0.08}, "C11": {"Vzz_1e21_V_per_m2": 2.8, "asymmetry": 0.17}, "C12": {"Vzz_1e21_V_per_m2": -2.97, "asymmetry": 0.25}, "C13": {"Vzz_1e21_V_per_m2": 3.22, "asymmetry": 0.27}, "C14": {"Vzz_1e21_V_per_m2": 2.96, "asymmetry": 0.16}, "C15": {"Vzz_1e21_V_per_m2": 2.36, "asymmetry": 0.66}, "C16": {"Vzz_1e21_V_per_m2": 2.86, "asymmetry": 0.13}, "C17": {"Vzz_1e21_V_per_m2": -2.49, "asymmetry": 0.31}, "C18": {"Vzz_1e21_V_per_m2": -1.68, "asymmetry": 0.59}, "H1": {"Vzz_1e21_V_per_m2": 2.88, "asymmetry": 0.04, "isotope": "2H", "quadrupole_coupling_size_MHz": 0.199, "highest_NQR_line_MHz": 0.152}, "H2": {"Vzz_1e21_V_per_m2": 2.88, "asymmetry": 0.07, "isotope": "2H", "quadrupole_coupling_size_MHz": 0.199, "highest_NQR_line_MHz": 0.152}, "H3": {"Vzz_1e21_V_per_m2": 2.86, "asymmetry": 0.07, "isotope": "2H", "quadrupole_coupling_size_MHz": 0.198, "highest_NQR_line_MHz": 0.152}, "H4": {"Vzz_1e21_V_per_m2": 2.83, "asymmetry": 0.09, "isotope": "2H", "quadrupole_coupling_size_MHz": 0.196, "highest_NQR_line_MHz": 0.151}, "H5": {"Vzz_1e21_V_per_m2": 2.72, "asymmetry": 0.11, "isotope": "2H", "quadrupole_coupling_size_MHz": 0.188, "highest_NQR_line_MHz": 0.146}, "H6": {"Vzz_1e21_V_per_m2": 2.82, "asymmetry": 0.08, "isotope": "2H", "quadrupole_coupling_size_MHz": 0.195, "highest_NQR_line_MHz": 0.15}, "H7": {"Vzz_1e21_V_per_m2": 2.87, "asymmetry": 0.07, "isotope": "2H", "quadrupole_coupling_size_MHz": 0.198, "highest_NQR_line_MHz": 0.152}, "H8": {"Vzz_1e21_V_per_m2": 2.88, "asymmetry": 0.07, "isotope": "2H", "quadrupole_coupling_size_MHz": 0.199, "highest_NQR_line_MHz": 0.153}, "H9": {"Vzz_1e21_V_per_m2": 2.91, "asymmetry": 0.06, "isotope": "2H", "quadrupole_coupling_size_MHz": 0.201, "highest_NQR_line_MHz": 0.153}, "H10": {"Vzz_1e21_V_per_m2": 2.74, "asymmetry": 0.08, "isotope": "2H", "quadrupole_coupling_size_MHz": 0.189, "highest_NQR_line_MHz": 0.146}, "H11": {"Vzz_1e21_V_per_m2": 2.78, "asymmetry": 0.09, "isotope": "2H", "quadrupole_coupling_size_MHz": 0.192, "highest_NQR_line_MHz": 0.148}, "H12": {"Vzz_1e21_V_per_m2": 2.88, "asymmetry": 0.11, "isotope": "2H", "quadrupole_coupling_size_MHz": 0.199, "highest_NQR_line_MHz": 0.155}, "H13": {"Vzz_1e21_V_per_m2": 2.87, "asymmetry": 0.03, "isotope": "2H", "quadrupole_coupling_size_MHz": 0.199, "highest_NQR_line_MHz": 0.15}, "H14": {"Vzz_1e21_V_per_m2": 2.86, "asymmetry": 0.06, "isotope": "2H", "quadrupole_coupling_size_MHz": 0.198, "highest_NQR_line_MHz": 0.151}, "H15": {"Vzz_1e21_V_per_m2": 2.78, "asymmetry": 0.06, "isotope": "2H", "quadrupole_coupling_size_MHz": 0.192, "highest_NQR_line_MHz": 0.147}, "O1": {"Vzz_1e21_V_per_m2": -14.6, "asymmetry": 0.06, "isotope": "17O", "quadrupole_coupling_size_MHz": 9.01, "highest_NQR_line_MHz": 2.7}, "O2": {"Vzz_1e21_V_per_m2": 15.4, "asymmetry": 0.33, "isotope": "17O", "quadrupole_coupling_size_MHz": 9.52, "highest_NQR_line_MHz": 2.8}, "O3": {"Vzz_1e21_V_per_m2": 15.5, "asymmetry": 0.35, "isotope": "17O", "quadrupole_coupling_size_MHz": 9.58, "highest_NQR_line_MHz": 2.81}, "O4": {"Vzz_1e21_V_per_m2": -14.8, "asymmetry": 0.03, "isotope": "17O", "quadrupole_coupling_size_MHz": 9.14, "highest_NQR_line_MHz": 2.74}, "N1": {"Vzz_1e21_V_per_m2": -9.62, "asymmetry": 0.15, "Vzz_axis": "at 65° to its shortest bond (to N)", "isotope": "14N", "quadrupole_coupling_size_MHz": 4.75, "highest_NQR_line_MHz": 3.74}, "N2": {"Vzz_1e21_V_per_m2": -5.29, "asymmetry": 0.42, "Vzz_axis": "at 89° to its shortest bond (to C)", "isotope": "14N", "quadrupole_coupling_size_MHz": 2.62, "highest_NQR_line_MHz": 2.23}, "N3": {"Vzz_1e21_V_per_m2": -8.56, "asymmetry": 0.92, "Vzz_axis": "at 44° to its shortest bond (to N)", "isotope": "14N", "quadrupole_coupling_size_MHz": 4.23, "highest_NQR_line_MHz": 4.15}}}, "structure": {"cell": {"a": 8.423, "b": 9.639, "c": 9.944, "alpha": 80.15, "beta": 68.23, "gamma": 81.57}, "sites": [["C", "2i", -0.0038, 0.2895, 0.3506], ["C", "2i", 0.1209, 0.6079, 0.7062], ["C", "2i", 0.1322, 0.614, 0.841], ["C", "2i", 0.1558, 0.0679, 0.3324], ["C", "2i", 0.1779, 0.6343, 0.2392], ["C", "2i", 0.1746, 0.092, 0.8437], ["C", "2i", 0.2196, 0.5045, 0.6199], ["C", "2i", 0.2382, 0.5114, 0.8925], ["C", "2i", 0.25, 0.5093, 0.0384], ["C", "2i", 0.23, 0.047, 0.961], ["C", "2i", 0.2367, 0.0203, 0.7222], ["C", "2i", 0.3303, 0.4068, 0.6697], ["C", "2i", 0.3363, 0.4071, 0.8079], ["C", "2i", 0.345, 0.9272, 0.9576], ["C", "2i", 0.3547, 0.901, 0.717], ["C", "2i", 0.4059, 0.8538, 0.8371], ["C", "2i", 0.4411, 0.2743, 0.4523], ["C", "2i", 0.422, 0.8269, 0.5885], ["H", "2i", 0.0583, 0.6965, 0.9058], ["H", "2i", 0.0828, 0.184, 0.8478], ["H", "2i", 0.1156, 0.0561, 0.4503], ["H", "2i", 0.106, 0.7335, 0.272], ["H", "2i", 0.1204, 0.5468, 0.3192], ["H", "2i", 0.1458, 0.9706, 0.2959], ["H", "2i", 0.2087, 0.5034, 0.5151], ["H", "2i", 0.1821, 0.1049, 0.0544], ["H", "2i", 0.1961, 0.0568, 0.6298], ["H", "2i", 0.2874, 0.0966, 0.2839], ["H", "2i", 0.3112, 0.635, 0.2281], ["H", "2i", 0.3454, 0.3187, 0.4053], ["H", "2i", 0.4157, 0.3268, 0.8499], ["H", "2i", 0.3875, 0.8906, 0.0492], ["H", "2i", 0.5076, 0.2412, 0.1627], ["O", "2i", 0.0426, 0.3093, 0.4475], ["O", "2i", 0.0438, 0.1745, 0.283], ["O", "2i", 0.1668, 0.624, 0.1003], ["O", "2i", 0.3259, 0.4147, 0.0948], ["N", "2i", 0.3491, 0.85, 0.4836], ["N", "2i", 0.4393, 0.3067, 0.5803], ["N", "2i", 0.4313, 0.7701, 0.3826]], "relaxed_in": "r²SCAN+rVV10", "starting_structure": "a measured one from the Crystallography Open Database"}, "ground_state": {"method": "r²SCAN+rVV10", "program": "dft", "energy_above_hull_meV_per_atom": 252, "magnetic_order": "none"}, "notes_on_the_results": {"notes": ["By Löwdin's projections, N1's p orbital along the axis of Vzz holds 1.55 electrons, and the two across it 1.09 each on average; N2's p orbital along the axis of Vzz holds 1.43 electrons, and the two across it 1.15 each on average; N3's p orbital along the axis of Vzz holds 1.46 electrons, and the two across it 1.07 each on average. These counts move charge from anions to cations, so they compare only between sites with like neighbours, and to about 0.03 electron. In our tests such counts followed large changes of a gradient, but not always those of about 10%.", "Where the asymmetry is near 1, Vzz's sign and axis say little.", "The remaining notes are on the crystal's structure and ground state.", "Its volume ends 7% smaller than in the measured structure from which it began. The calculation leaves out thermal and zero-point expansion."]}, "run_times": {"this_property": ["r²SCAN+rVV10 single point with electric field gradients (80 atoms, 64 k-points): 99 s on 16 vCPUs (Intel Xeon).", "r²SCAN+rVV10 single point (80 atoms, 64 k-points): 1.8 min on 16 vCPUs (Intel Xeon).", "Together these used 56 vCPU-minutes."]}}